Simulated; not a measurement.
{"formula": "HgSeCl", "space_group": "P-1", "property": "band gap", "method": {"name": "HSE06, without phonons or spin–orbit coupling, but for the values that name the coupling", "program": "dft", "known_error": "In our tests on 150 semiconductors to which it gave 1 to 4 eV, HSE06 missed the measured gap by 0.3 eV on average, and was up to about 1 eV too narrow in ionic ones."}, "notes": ["HSE06's band edges were sought on its k-mesh, at points where the ground state's bands lie at or near their edges, and where its own levels pointed to a narrower gap. So a place that symmetry doesn't fix is usually taken from those bands, and is only rough.", "The change that spin–orbit coupling makes to the gap is from HSE06 made self-consistent with it.", "Coordinates of k are in the reciprocal axes of the conventional cell."], "structure": {"cell": {"a": 4.212, "b": 5.825, "c": 6.998, "alpha": 83.5, "beta": 87.72, "gamma": 71.03}, "sites": [["Hg", "2i", 0.0611, 0.2977, 0.2888], ["Se", "2i", 0.4104, 0.7086, 0.9348], ["Cl", "2i", 0.1699, 0.2067, 0.6419]], "relaxed_in": "r²SCAN+rVV10", "starting_structure": "a calculated one from the Alexandria database"}, "values": {"band_gap_eV": 1.37, "gap_type": "indirect", "valence_top_at": "zone-boundary point k = (0, 0.5, 0.5)", "conduction_bottom_at": "near k = (0, 0.26, −0.14)", "least_direct_gap_eV": 1.59, "least_direct_gap_at": "near k = (0.01, −0.29, 0.13)", "band_gap_with_spin_orbit_eV": 1.37, "least_direct_gap_with_spin_orbit_eV": 1.6}, "ground_state": {"method": "r²SCAN+rVV10", "program": "dft", "energy_above_hull_meV_per_atom": 61, "band_gap_eV": 0.82, "band_gap_with_spin_orbit_eV": 0.82, "magnetic_order": "none"}, "run_times": {"this_property": ["HSE06 single point with band energies, 2 runs (6 atoms, bands at 3 k-points): 5 s (24 k-points) and 34 s (112 k-points) on 16 vCPUs.", "HSE06+SOC single point with band energies (6 atoms, 24 k-points, bands at 3 k-points): 75 s on 16 vCPUs (Intel Xeon).", "Together these used 30 vCPU-minutes."]}}